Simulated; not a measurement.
{"formula": "Ni3Pd2Pt3", "space_group": "Pmmm", "property": "plasma frequency and Fermi velocity", "method": {"name": "r²SCAN", "program": "The DFT code and BoltzTraP2 26.3.1", "known_error": "In our tests on 28 metals, its plasma frequencies missed the measured ones by 13% in the median and were mostly too high, most of all in the magnets Fe and FeSn, at 1.7 and 2.6 times the measured."}, "notes": ["BoltzTraP2 interpolated the bands from 5832 irreducible k-points. The sums over the Fermi surface are at 300 K, without spin–orbit coupling. The plasma frequency is Drude's, unscreened. All electrons are taken to have one mean free path λ, which isn't calculated. Correlations that make electrons heavier are left out.", "These are the figures of the magnetic order that is given, and can change much with that order.", "The remaining notes are on the crystal's structure and ground state.", "r²SCAN can give a metal moments that are too large, or that the real one lacks, and can choose the wrong order."], "values": {"plasma_frequency_eV": 5.66, "rms_fermi_velocity_1e5_m_per_s": 3.75, "resistivity_times_mean_free_path_1e-16_ohm_m2": 7.36, "lowest_plasma_frequency_eV": 5.21, "highest_plasma_frequency_eV": 6.04, "resistivity_times_mean_free_path_along_best_axis_1e-16_ohm_m2": 6.49, "resistivity_times_mean_free_path_along_worst_axis_1e-16_ohm_m2": 8.45, "spin_polarisation_of_current_percent": 21}, "structure": {"cell": {"a": 3.715, "b": 3.848, "c": 7.637}, "sites": [["Ni", "1a", 0, 0, 0], ["Ni", "2r", 0, 0.5, 0.2468], ["Pd", "2s", 0.5, 0, 0.2399], ["Pt", "1c", 0, 0, 0.5], ["Pt", "1f", 0.5, 0.5, 0], ["Pt", "1h", 0.5, 0.5, 0.5]], "relaxed_in": "r²SCAN", "starting_structure": "a calculated one from the Alexandria database"}, "ground_state": {"method": "r²SCAN", "program": "dft", "energy_above_hull_meV_per_atom": 59, "magnetic_order": "ferromagnetic"}, "notes_on_the_results": {"notes": ["The plasma frequency is 6.04 eV along b, 5.72 along a and 5.21 along c, with a root mean square of 5.66.", "The resistivity times λ is 6.49 × 10⁻¹⁶ Ω m² along b, 7.40 along a and 8.45 along c, with a harmonic mean of 7.36.", "The mean plasma frequency is 4.41 eV for the majority spin and 3.56 eV for the minority spin, which add in squares. In these sums the two spins have 0.21 and 0.98 states per eV and atom, with root-mean-square velocities of 6.97 and 2.60 × 10⁵ m/s. With one relaxation time, the current's spin polarisation is 21%, in favour of the majority spin."]}, "run_times": {"this_property": ["r²SCAN single point with band energies, 26 runs (8 atoms, 800 k-points, spin-polarised): from 16 s (bands at 405 k-points) to 33 s (bands at 320 k-points) on 16 vCPUs (AMD EPYC), summing to 11 min.", "BoltzTraP2, band interpolation and Boltzmann transport, 4 runs (8 atoms, 19 bands): from 36 s (322 irreducible k-points) to 61 s (2,119 irreducible k-points) on 4 vCPUs, summing to 3.0 min.", "BoltzTraP2, band interpolation and Boltzmann transport (8 atoms, 19 bands, 5,832 irreducible k-points): 2.2 min on 32 vCPUs (AMD EPYC).", "Together these used 4.3 vCPU-hours."]}}